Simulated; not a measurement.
{"material": "Hf0.5Zr0.5O2 with Ta on 12.5% of the cation sites and N on 6.25% of the anion sites, stress-free", "series": ["Hf0.5Zr0.5O2 with 4 X on cation sites and 4 N on anion sites, in a cell of 32 formula units, stress-free: the element X changes", "Hf0.5Zr0.5O2 with n Ta on cation sites and n N on anion sites, in a cell of 32 formula units, stress-free: the number n changes", "Fluorite oxides with 4 Ta on cation sites and 4 N on anion sites, in a cell of 32 formula units, stress-free: the host changes"], "method": "Plane-wave PAW DFT in our DFT code, with static nuclei, in a neutral periodic cell of 32 formula units, Hf14Zr14Ta4O60N4. Structures were searched with the learned potential PET-MAD, which also proposed the steps, and relaxed on r²SCAN+rVV10's forces at the k-point (¼, ¼, ¼). Values in r²SCAN, PBEsol and LDA are each relaxed again in that functional, on its own lattice, and HSE06's are single points on the r²SCAN+rVV10 structures. Energies, gaps and charges are taken on four k-points that include Γ, after a search for lower electronic states, which also tries spin in the main method, and in the others if the gap is narrow. A gap is between the last filled and the first empty level there, a defect's included. The smooth cutoff is centred at 570 eV, or 510 eV in HSE06. The cell's edges are free and its angles held. The polar phase's long axis is a, its polar and spacer layers alternate along b, and its polar axis is c. Space groups are those of the pure oxides. The starting state was tested for a plateau by relaxing its atoms further, towards 0.001 eV/Å, and then its cell if they moved, and any fall of over 0.5 meV per formula unit was kept. The reversed states and any minimum on a route weren't tested so. The cations are in one fixed quasi-random arrangement. Coordinations are Hoppe's effective ones, with their weighted bond lengths. The dopants' and vacancies' sites aren't searched again in the reversed state, so it can differ in energy. Uniform reversal is a climbing elastic band on which the rows of anions along c are held in step, as is the ions' net shift along a and b. The atoms are otherwise free. A barrier is its top over the starting state. That top wasn't tested for a second unstable direction, so a lower way may lie beside it. The polarisation is half the charge that a reversal moves along c, by Berry phases. Those phases, and the images' and the reversed state's energies, are at (¼, ¼, ¼). The steepest slope is the field along c at which the band's own path would run downhill throughout. Nothing is relaxed in a field, so it only estimates the intrinsic coercive field. Real films switch by nuclei and moving walls, at lower fields. The free path holds no atoms, and its barrier depends on the cell's size. It was searched with PET-MAD, on which its way between the saddles rests. The other methods have only the saddle that is highest in the main one.", "known_errors": ["The checks against measurements give mean differences, for r²SCAN+rVV10 unless another method is named. Our marks were set beforehand. A value's is in brackets, and changes between compositions or stresses have to be within 50% of their size, with 80% going the right way.", "The polarisation by the tetragonal route, against spontaneous ones inferred from Y-doped HfO2 films: 12% off on 3 values (mark 20%). This met our marks.", "That polarisation, against √3 times the remanent one of (111) HfO2 films with Ce, Y or Zr: 2.1 times as large on 5 values (mark 20%); the changes are 46% off; 2 of 2 go the right way. This missed our marks. A remanent value counts only the part of a film that is polar and switches.", "The steepest slope of a uniform reversal's energy against its polarisation, on the route where it's least, against the coercive fields along c of (111) HfO2 films with Ce, Y or Zr: 7.7 times as large on 5 values (mark 50%). This missed our marks. Films switch by nuclei and moving walls.", "Barriers have no measured values. Other dopants weren't checked, nor the effects of vacancies or strain.", "VASP's r²SCAN+rVV10 differs by 4% on 22 barriers (of 74 meV per formula unit on average).", "In undoped crystals, on 24 barriers (of 106 meV per formula unit on average), the differences from the RPA are 5% for r²SCAN+rVV10, 7% for r²SCAN, 5% for PBEsol, 9% for LDA and 12% for HSE06.", "The free path is searched twice, the second time harder, and the lower sound one is kept. ", "Our DFT code warns that the Berry phases' mesh is coarse, but 2×2×4 k-points changed 15 polarisations by 0.3% at most.", "Another quasi-random arrangement of the dopants changed 48 uniform barriers by 11% on average, and 37 meV per formula unit at most."], "starting_state": {"r²SCAN+rVV10": {"a_b_c_A": [5.238, 5.018, 5.055], "volume_per_cation_site_A3": 33.22, "by_element": {"Ta": {"coordination": 6.6, "bond_A": 2.07, "bader_charge_e": 2.93}, "Hf": {"coordination": 6.8, "bond_A": 2.133, "bader_charge_e": 2.72}, "Zr": {"coordination": 6.7, "bond_A": 2.147, "bader_charge_e": 2.68}, "O": {"coordination": 3.4, "bond_A": 2.13, "bader_charge_e": -1.35}, "N": {"bond_A": 2.102, "bader_charge_e": -1.63}}, "mean_anion_shifts_from_fluorite_A": {"tetragonal_along_a": 0.356, "polar_along_c": 0.286, "antipolar_along_c": 0.282}}, "gap_eV": {"r²SCAN+rVV10": 3.51, "HSE06": 4.44}}, "uniform_reversal": {"by the tetragonal structure": {"motion": "The threefold oxygens go back through their fluorite sites, and the same layers end polar.", "barrier_meV_per_formula_unit": {"r²SCAN+rVV10": 68.5, "r²SCAN": 62.3, "PBEsol": 68.4, "LDA": 72.1, "HSE06": 62.3}, "polarisation_uC_per_cm2": {"r²SCAN+rVV10": 54.4, "r²SCAN": 52.3, "PBEsol": 55.1, "LDA": 57.3}, "steepest_slope_as_a_field_there_and_back_MV_per_cm": {"r²SCAN+rVV10": [14.6, 14.4], "r²SCAN": [12.8, 13.1], "PBEsol": [14.5, 14.7], "LDA": [16.3, 16.1]}, "reversed_state's_energy_meV_per_formula_unit": {"r²SCAN+rVV10": -0.1, "r²SCAN": -0.2, "PBEsol": -0.3, "LDA": -0.3}, "r²SCAN+rVV10": {"tetragonal_minimum": "a distorted one, in which only 61% of the Hf and Zr that could have eight bonds keep them", "anions'_mean_travel_against_the_cations_A": 0.573, "effective_charge_of_an_anion_over_that_travel_e": -1.97, "images": {"charge_switched_uC_per_cm2": [0.0, 8.8, 18.1, 27.7, 36.6, 48.0, 56.6, 66.3, 76.4, 85.5, 93.7, 101.4, 108.7], "energy_meV_per_formula_unit": [0.0, 12.8, 40.2, 62.0, 68.6, 59.0, 49.5, 54.6, 59.5, 52.3, 32.6, 10.3, -0.1], "largest_force_left_eV_per_A": 0.03}}, "top": {"r²SCAN+rVV10": {"a_b_c_A": [5.243, 5.061, 5.066], "volume_per_cation_site_A3": 33.61, "by_element": {"Ta": {"coordination": 5.3, "bond_A": 2.004, "bader_charge_e": 2.9}, "Hf": {"coordination": 6.2, "bond_A": 2.118, "bader_charge_e": 2.73}, "Zr": {"coordination": 6.5, "bond_A": 2.145, "bader_charge_e": 2.68}, "O": {"coordination": 3.1, "bond_A": 2.116, "bader_charge_e": -1.35}, "N": {"coordination": 3.2, "bond_A": 2.07, "bader_charge_e": -1.63}}, "mean_anion_shifts_from_fluorite_A": {"tetragonal_along_a": 0.328, "polar_along_c": 0.093, "antipolar_along_c": 0.093}}, "gap_eV": {"r²SCAN+rVV10": 3.56, "HSE06": 4.5}}}, "with the layers changing roles": {"motion": "The spacer layers turn polar as the polar ones turn into spacers. Halfway is the Pbcn structure, or the tetragonal one where the antipolar shift vanishes.", "barrier_meV_per_formula_unit": {"r²SCAN+rVV10": 96.8, "r²SCAN": 69.6, "PBEsol": 102.5, "HSE06": 63.0}, "HSE06_along_the_band": {"about": "The r²SCAN+rVV10 top is image 8, where the start is 0. HSE06 was run on each inner image whose r²SCAN+rVV10 energy over the start is positive and exceeds 80% of HSE06's at that top, and its highest counts as its top. Its own path wasn't relaxed.", "energy_by_image_meV_per_formula_unit": {"2": 31.2, "3": 46.0, "4": 40.2, "5": 28.2, "6": 15.4, "7": 32.9, "8": 57.2, "9": 63.0, "10": 58.0, "11": 46.1}}, "another_way": "In r²SCAN+rVV10 this band keeps an antipolar shift halfway, as the Pbcn structure does. A second band to the same state, begun by the tetragonal structure, has a barrier of 85.1 meV per formula unit. So this route's other values aren't for the lowest way to that state.", "polarisation_uC_per_cm2": {"r²SCAN+rVV10": 56.1, "r²SCAN": 53.5, "PBEsol": 56.9, "LDA": 59.6}, "steepest_slope_as_a_field_there_and_back_MV_per_cm": {"r²SCAN+rVV10": [14.0, 9.8], "r²SCAN": [14.0, 9.6], "PBEsol": [14.5, 10.1]}, "reversed_state's_energy_meV_per_formula_unit": {"r²SCAN+rVV10": 40.1, "r²SCAN": 39.2, "PBEsol": 42.6, "LDA": 43.8}, "no_field": "In LDA the band takes another way, or is too irregular for one.", "antipolar_shift_near_halfway_A": {"r²SCAN+rVV10": 0.39, "r²SCAN": 0.39, "PBEsol": 0.39, "LDA": 0.0}, "r²SCAN+rVV10": {"anions'_mean_travel_against_the_cations_A": 0.574, "effective_charge_of_an_anion_over_that_travel_e": -2.02, "images": {"charge_switched_uC_per_cm2": [0.0, 11.1, 23.1, 35.5, 47.4, 53.1, 57.7, 62.6, 71.3, 79.5, 89.8, 101.1, 112.2], "energy_meV_per_formula_unit": [0.0, 15.4, 49.2, 77.8, 88.0, 85.4, 81.5, 88.4, 97.1, 91.5, 74.1, 51.6, 40.1], "largest_force_left_eV_per_A": 0.05}}, "top": {"r²SCAN+rVV10": {"a_b_c_A": [5.521, 5.003, 5.117], "volume_per_cation_site_A3": 35.33, "by_element": {"Ta": {"coordination": 5.4, "bond_A": 2.0, "bader_charge_e": 2.92}, "Hf": {"coordination": 5.8, "bond_A": 2.085, "bader_charge_e": 2.73}, "Zr": {"coordination": 5.8, "bond_A": 2.106, "bader_charge_e": 2.69}, "O": {"coordination": 2.9, "bond_A": 2.088, "bader_charge_e": -1.35}, "N": {"coordination": 2.6, "bond_A": 1.998, "bader_charge_e": -1.61}}, "mean_anion_shifts_from_fluorite_A": {"tetragonal_along_a": 0.489, "polar_along_c": -0.085, "antipolar_along_c": 0.31}}, "gap_eV": {"r²SCAN+rVV10": 3.62, "HSE06": 4.52}}}, "across the cation planes": {"motion": "The threefold oxygens go on through a plane of cations, by the Pbcm structure. That moves charge the opposite way to the other two routes.", "barrier_meV_per_formula_unit": {"r²SCAN+rVV10": 134.8, "r²SCAN": 144.0, "PBEsol": 136.9, "LDA": 138.1, "HSE06": 160.2}, "polarisation_uC_per_cm2": {"r²SCAN+rVV10": 67.2, "r²SCAN": 68.6, "PBEsol": 66.8, "LDA": 66.6}, "steepest_slope_as_a_field_there_and_back_MV_per_cm": {"r²SCAN+rVV10": [15.3, 15.5], "r²SCAN": [15.9, 16.0], "PBEsol": [16.1, 16.3], "LDA": [17.1, 17.5]}, "reversed_state's_energy_meV_per_formula_unit": {"r²SCAN+rVV10": 6.0, "r²SCAN": 6.4, "PBEsol": 5.3, "LDA": 4.8}, "r²SCAN+rVV10": {"anions'_mean_travel_against_the_cations_A": 0.687, "effective_charge_of_an_anion_over_that_travel_e": -2.03, "images": {"charge_switched_uC_per_cm2": [0.0, 9.1, 20.1, 33.3, 49.3, 67.9, 84.6, 100.4, 113.9, 125.3, 134.4], "energy_meV_per_formula_unit": [0.0, 10.1, 40.0, 81.3, 118.9, 134.8, 121.8, 89.1, 48.0, 16.2, 6.0], "largest_force_left_eV_per_A": 0.03}}, "top": {"r²SCAN+rVV10": {"a_b_c_A": [5.261, 4.956, 5.01], "volume_per_cation_site_A3": 32.66, "by_element": {"Ta": {"coordination": 5.8, "bond_A": 2.019, "bader_charge_e": 2.9}, "Hf": {"coordination": 6.4, "bond_A": 2.125, "bader_charge_e": 2.71}, "Zr": {"coordination": 6.1, "bond_A": 2.129, "bader_charge_e": 2.66}, "O": {"coordination": 3.0, "bond_A": 2.1, "bader_charge_e": -1.34}, "N": {"coordination": 3.8, "bond_A": 2.088, "bader_charge_e": -1.62}}, "mean_anion_shifts_from_fluorite_A": {"tetragonal_along_a": 0.361, "polar_along_c": 0.627, "antipolar_along_c": 0.627}}, "gap_eV": {"r²SCAN+rVV10": 3.5, "HSE06": 4.42}}}}, "easiest_uniform_route": {"r²SCAN+rVV10": "by the tetragonal structure", "r²SCAN": "by the tetragonal structure", "PBEsol": "by the tetragonal structure", "HSE06": "by the tetragonal structure or with the layers changing roles (within 2 meV)", "note": "r²SCAN+rVV10 counts the second band with the layers changing roles. The other methods have only the first bands."}, "lowest_free_path_found": {"search": "PET-MAD relaxed 14 paths, towards 3 reversed states. The one that was kept, by its r²SCAN+rVV10 top, began as the route across the cation planes, taken by single rows of oxygen. It has 4 high summits in PET-MAD, of which r²SCAN+rVV10 refined 1. No path began from the second, lower band with the layers changing roles, which might have led to a lower one.", "barrier_meV_per_formula_unit": {"r²SCAN+rVV10": 55.1, "r²SCAN": 58.9, "PBEsol": 54.1, "LDA": 55.0, "HSE06": 64.1}, "PET-MAD": {"deepest_well_on_the_way_under_both_polar_states_meV_per_formula_unit": 7}, "r²SCAN+rVV10": {"barrier_eV_per_cell": 1.76, "barrier_over_the_lowest_uniform_one": 0.8, "rows_of_oxygen_at_the_top": {"under a fifth of the way": 5, "on their way": 3, "over four fifths of the way": 0}}, "top": {"r²SCAN+rVV10": {"a_b_c_A": [5.231, 4.993, 5.054], "volume_per_cation_site_A3": 33.0, "by_element": {"Ta": {"coordination": 6.6, "bond_A": 2.068, "bader_charge_e": 2.94}, "Hf": {"coordination": 6.7, "bond_A": 2.133, "bader_charge_e": 2.72}, "Zr": {"coordination": 6.6, "bond_A": 2.143, "bader_charge_e": 2.67}, "O": {"coordination": 3.3, "bond_A": 2.126, "bader_charge_e": -1.34}, "N": {"coordination": 3.8, "bond_A": 2.095, "bader_charge_e": -1.63}}, "mean_anion_shifts_from_fluorite_A": {"tetragonal_along_a": 0.351, "polar_along_c": 0.451, "antipolar_along_c": 0.453}}, "gap_eV": {"r²SCAN+rVV10": 3.38, "HSE06": 4.32}}}, "changes": {"from": "Hf0.5Zr0.5O2, stress-free", "the barrier to uniform reversal by the tetragonal structure, in meV per formula unit": {"r²SCAN+rVV10": 6.3, "r²SCAN": 1.2, "PBEsol": 9.2, "LDA": 15.2, "HSE06": 2.9, "methods_agree_on_the_sign": "too close to tell"}, "the barrier to uniform reversal with the layers changing roles, in meV per formula unit": {"r²SCAN+rVV10": -1.5, "r²SCAN": -0.5, "PBEsol": 5.2, "HSE06": 8.7, "methods_agree_on_the_sign": "too close to tell among these, but there is no value in LDA"}, "the barrier to uniform reversal across the cation planes, in meV per formula unit": {"r²SCAN+rVV10": -13.4, "r²SCAN": -17.8, "PBEsol": -15.5, "LDA": -10.2, "HSE06": -21.3, "methods_agree_on_the_sign": "yes"}, "the barrier on the lowest free path found, in meV per formula unit": {"r²SCAN+rVV10": -1.7, "r²SCAN": -2.5, "PBEsol": -2.2, "LDA": -0.9, "methods_agree_on_the_sign": "too close to tell"}, "the polarisation that reverses by the tetragonal structure, in μC/cm²": {"r²SCAN+rVV10": 0.6, "r²SCAN": 0.3, "PBEsol": 0.6, "LDA": 0.6, "methods_agree_on_the_sign": "too close to tell"}, "the polarisation that reverses across the cation planes, in μC/cm²": {"r²SCAN+rVV10": -0.1, "r²SCAN": 0.1, "PBEsol": -0.2, "LDA": -0.1, "methods_agree_on_the_sign": "too close to tell"}}, "r²SCAN+rVV10_structure_at_the_top_by_the_tetragonal_structure": {"cell_A": [[10.486, 0.0, 0.0], [0.0, 10.123, 0.0], [0.0, 0.0, 10.132]], "fractional_positions": {"Ta": "0.0171 0.9996 0.0174; 0.2577 0.5208 0.2786; 0.4990 0.5257 0.5319; 0.4952 0.7445 0.7553", "Hf": "0.0168 0.0046 0.5028; 0.9852 0.2421 0.7536; 0.0063 0.4978 0.5073; 0.9894 0.7402 0.2629; 0.2606 0.2521 0.5140; 0.2506 0.7463 0.5189; 0.5090 0.2587 0.2745; 0.4870 0.2543 0.7619; 0.5023 0.5102 0.0157; 0.5080 0.7455 0.2762; 0.7340 0.0071 0.7575; 0.7505 0.2465 0.0009; 0.7658 0.2334 0.5003; 0.7533 0.7519 0.0126", "Zr": "0.9918 0.2296 0.2456; 0.0062 0.4855 0.0144; 0.9891 0.7470 0.7656; 0.2592 0.0057 0.2683; 0.2412 0.0052 0.7607; 0.2618 0.2600 0.0281; 0.2348 0.5056 0.7671; 0.2556 0.7490 0.0175; 0.4978 0.0047 0.0140; 0.5023 0.0049 0.5124; 0.7388 0.0012 0.2496; 0.7484 0.4948 0.2535; 0.7430 0.5024 0.7546; 0.7633 0.7395 0.5137", "O": "0.1511 0.1165 0.1277; 0.1148 0.1386 0.3812; 0.1450 0.1370 0.6339; 0.0839 0.1156 0.8798; 0.1000 0.3691 0.1507; 0.1789 0.4028 0.4089; 0.0827 0.3893 0.6559; 0.1571 0.3756 0.9043; 0.1567 0.6255 0.1543; 0.1068 0.6334 0.3928; 0.1382 0.6381 0.6454; 0.0947 0.6263 0.8976; 0.0886 0.8758 0.1503; 0.1661 0.8923 0.4065; 0.0832 0.8918 0.6575; 0.1639 0.8792 0.9000; 0.4020 0.1393 0.1448; 0.3623 0.1302 0.3923; 0.3936 0.1246 0.6406; 0.3408 0.1192 0.8957; 0.3447 0.3884 0.1676; 0.4291 0.3712 0.4216; 0.3318 0.3658 0.6615; 0.4100 0.3632 0.9126; 0.4020 0.6335 0.1491; 0.3446 0.6087 0.9073; 0.3421 0.8884 0.1326; 0.4077 0.8799 0.3867; 0.3406 0.8739 0.6439; 0.4159 0.8596 0.8931; 0.6449 0.1358 0.1311; 0.6094 0.1180 0.3805; 0.6433 0.1346 0.6281; 0.5924 0.1373 0.8825; 0.5916 0.3903 0.1506; 0.6733 0.3599 0.3828; 0.5783 0.3932 0.6506; 0.6552 0.3980 0.9046; 0.6499 0.6326 0.1419; 0.6077 0.6126 0.3931; 0.5888 0.6523 0.8981; 0.5860 0.8882 0.1573; 0.6565 0.8722 0.4086; 0.5766 0.8953 0.6702; 0.6694 0.9051 0.9197; 0.8627 0.1039 0.3778; 0.8961 0.1102 0.6258; 0.8377 0.1362 0.8631; 0.8470 0.3574 0.1440; 0.9247 0.3500 0.4024; 0.8314 0.3558 0.6473; 0.9050 0.3699 0.8930; 0.9029 0.6100 0.1339; 0.8579 0.6080 0.3842; 0.8963 0.6115 0.6345; 0.8404 0.6309 0.8797; 0.8299 0.8384 0.1811; 0.9226 0.8486 0.4240; 0.8275 0.8517 0.6767; 0.9177 0.8666 0.9288", "N": "0.3605 0.6222 0.3988; 0.3885 0.6237 0.6541; 0.6329 0.6397 0.6423; 0.8952 0.0982 0.1174"}}, "notes_on_the_results": {"doubts": ["In LDA the band with the layers changing roles settled on another way than in r²SCAN+rVV10, so its top (87.9 meV per formula unit) isn't counted as this route's barrier."]}, "run_times": ["tighter r²SCAN+rVV10 relaxations of the phases in our DFT code, 16 runs (96 atoms): 60 to 343 s each on 8 vCPUs (AMD EPYC 9755, Intel Xeon 6975P-C).", "one route's r²SCAN+rVV10 relaxations and elastic bands in our DFT code, with starts and steps from PET-MAD, 5 runs (96 atoms): 686 to 1,545 s each on 8 vCPUs (AMD EPYC 9755, Intel Xeon 6975P-C).", "a search for paths with PET-MAD, and its r²SCAN+rVV10 saddles in our DFT code, 2 runs (96 atoms): 1,015 to 2,517 s each on 16 vCPUs (AMD EPYC 9755, Intel Xeon Platinum 8488C).", "r²SCAN+rVV10 single points in our DFT code, with a search for lower electronic states and Bader charges (96 atoms): 1,931 s on 8 vCPUs (AMD EPYC 9755).", "the phases, bands and saddle relaxed again in r²SCAN, in our DFT code, with steps from PET-MAD (96 atoms): 3,031 s on 8 vCPUs (Intel Xeon 6975P-C).", "tighter r²SCAN relaxations of the phases in our DFT code (96 atoms): 393 s on 8 vCPUs (AMD EPYC 9755).", "r²SCAN single points in our DFT code, with a search for lower electronic states (96 atoms): 1,057 s on 8 vCPUs (Intel Xeon 6975P-C).", "the phases, bands and saddle relaxed again in PBEsol, in our DFT code, with steps from PET-MAD (96 atoms): 1,518 s on 8 vCPUs (AMD EPYC 9755).", "tighter PBEsol relaxations of the phases in our DFT code (96 atoms): 516 s on 8 vCPUs (Intel Xeon Platinum 8488C).", "PBEsol single points in our DFT code, with a search for lower electronic states (96 atoms): 212 s on 8 vCPUs (AMD EPYC 9755).", "the phases, bands and saddle relaxed again in LDA, in our DFT code, with steps from PET-MAD (96 atoms): 2,354 s on 8 vCPUs (AMD EPYC 9755).", "tighter LDA relaxations of the phases in our DFT code (96 atoms): 163 s on 8 vCPUs (AMD EPYC 9755).", "LDA single points in our DFT code, with a search for lower electronic states (96 atoms): 176 s on 8 vCPUs (AMD EPYC 9755).", "HSE06 single points in our DFT code, with a search for lower electronic states, 2 runs (96 atoms): 79 to 105 s each on one H100.", "r²SCAN+rVV10 single points in our DFT code, with a search for lower electronic states and Berry phases (96 atoms): 2,749 s on 8 vCPUs (AMD EPYC 9755).", "r²SCAN single points in our DFT code, with a search for lower electronic states and Berry phases (96 atoms): 2,333 s on 8 vCPUs (AMD EPYC 9755).", "PBEsol single points in our DFT code, with a search for lower electronic states and Berry phases (96 atoms): 768 s on 8 vCPUs (AMD EPYC 9755).", "LDA single points in our DFT code, with a search for lower electronic states and Berry phases (96 atoms): 619 s on 8 vCPUs (AMD EPYC 9755).", "r²SCAN+rVV10 single points in our DFT code, with a search for lower electronic states, 3 runs (96 atoms): 246 to 394 s each on 8 vCPUs (AMD EPYC 9755)."]}